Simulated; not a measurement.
{"formula": "Sr3Ag3Ga8", "space_group": "Immm", "property": "Bader charges", "method": {"name": "r²SCAN, with Bader's analysis of the density", "program": "our DFT code", "known_error": "In our tests on over 100 crystals, our DFT code's and VASP's mean charges of an element differed by 0.01 e in the median, and by about 0.3 e at most, in perchlorates, where our DFT code's match a calculation with all the electrons."}, "notes": ["Sites are numbered by element in the order of the structure's list, and are given only where an element's atoms differ by 0.05 e or more.", "A Bader charge is not an oxidation state: in a salt it's usually smaller, and in an alloy it also counts how the atoms share the space.", "Our own script averages the atoms' charges, and gives any maximum of the density on a bond between two like atoms of a non-metal or metalloid to those atoms.", "Electrons between the atoms, as in an electride, count as an atom's unless the density has a maximum there."], "values": {"mean_charges_e": {"Sr": 1.34, "Ag": -0.39, "Ga": -0.35}, "charges_of_unlike_sites_e": {"Ga1": -0.28, "Ga2": -0.43}, "mean_basin_volumes_Å3": {"Sr": 18.4, "Ag": 22.2, "Ga": 21.3}}, "structure": {"cell": {"a": 4.42, "b": 10.003, "c": 13.23}, "sites": [["Sr", "2a", 0, 0, 0], ["Sr", "4i", 0, 0, 0.3061], ["Ag", "2d", 0.5, 0, 0.5], ["Ag", "4h", 0, 0.2066, 0.5], ["Ga", "8l", 0, 0.2753, 0.141], ["Ga", "8l", 0, 0.3666, 0.3355]], "relaxed_in": "r²SCAN", "starting_structure": "a calculated one from the Alexandria database"}, "ground_state": {"method": "r²SCAN", "program": "our DFT code", "energy_above_hull_meV_per_atom": 29, "magnetic_order": "none"}, "run_times": {"this_property": ["Our DFT code, r²SCAN single point with Bader charges (14 atoms, 324 k-points): 18 s on 16 vCPUs (AMD EPYC)."]}}